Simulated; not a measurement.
{"formula": "Cs3HS2O8", "space_group": "C2/m", "property": "band gap", "method": {"name": "HSE06, without phonons or spin–orbit coupling, but for the values that name the coupling", "program": "dft"}, "notes": ["Coordinates of k are in the reciprocal axes of the conventional cell."], "values": {"band_gap_eV": 7.24, "gap_type": "direct", "valence_top_at": "Γ", "conduction_bottom_at": "Γ", "least_direct_gap_eV": 7.24, "band_gap_with_spin_orbit_eV": 7.24}, "structure": {"cell": {"a": 10.587, "b": 6.238, "c": 8.239, "beta": 111.2}, "sites": [["Cs", "2a", 0, 0, 0], ["Cs", "4i", 0.1974, 0, 0.613], ["H", "2b", 0, 0.5, 0], ["S", "4i", 0.4308, 0, 0.233], ["O", "4i", 0.3012, 0, 0.2589], ["O", "4i", 0.3978, 0, 0.0341], ["O", "8j", 0.0106, 0.3052, 0.3027]], "relaxed_in": "r²SCAN", "starting_structure": "a calculated one, made by putting other elements into a structure from the Materials Project or the Crystallography Open Database and relaxing it with the learned potential PET-OMat"}, "ground_state": {"method": "r²SCAN", "program": "dft", "energy_above_hull_meV_per_atom": 2, "band_gap_eV": 6.19, "magnetic_order": "none"}, "notes_on_the_results": {"notes": ["The valence bands are as high at the zone-boundary point k = (0, 0, 0.5), to within 0.01 eV.", "Spin–orbit coupling doesn't change the gap in r²SCAN on this structure, and so is taken not to change HSE06's."], "on_the_method": {"known_error": "In our tests on 19 crystals other than halides to which it gave over 6 eV, HSE06 missed the measured gap, mostly an edge of absorption, by 0.65 eV on average, and was usually too narrow."}}, "run_times": {"this_property": ["HSE06 single point with band energies (14 atoms, 18 k-points, bands at 5 k-points): 7 s on 16 vCPUs (AMD EPYC).", "r²SCAN+SOC single point with band energies (14 atoms, 45 k-points, with a search for the band edges over many further k-points): 10 s on 16 vCPUs (AMD EPYC).", "Together these used 4.5 vCPU-minutes.", "Of these, the runs added for a study of the band edges with spin–orbit coupling (methods run: r²SCAN+SOC) used 2.7 vCPU-minutes.", "A calculation may also rest on runs that weren't added for it."]}}